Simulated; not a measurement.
{"formula": "Mg6RhAu5", "space_group": "Cmmm", "property": "optical response and colour of a metal", "method": {"name": "r²SCAN", "program": "dft", "known_error": "In our tests on 21 metals, its reflectance near 633 nm missed the measured one by 4 percentage points in the median, but by 19 to 28 in copper, TiN and AuAl₂, and in an earlier test by 38 in VN."}, "notes": ["The spectrum is that of independent particles, without local fields or spin–orbit coupling. The free electrons' damping isn't calculated, but taken as 0.1 eV. The transitions between bands are smeared by 0.1 eV, and their lifetimes, which would smooth peaks and dips, are left out.", "A reflectance is a flat surface's at normal incidence, and the colour is that of its mirror reflection in daylight. They and ε are means over polarisations. The film is free-standing and has that mean ε, and the sunlight is AM1.5G. The sphere is far smaller than the wavelength, and a value for a range is a mean over photon energy.", "r²SCAN puts the filled d bands of Au too high, so any transitions from them begin too low, in a true metal by some tenths of an eV.", "The lowest plasmon is taken as the first energy at which ε₁ rises through zero with an ε₂ under 2, or under 5 if that zero is sharp."], "structure": {"cell": {"a": 4.6, "b": 13.842, "c": 6.394}, "sites": [["Mg", "4k", 0, 0, 0.2451], ["Mg", "8n", 0, 0.3375, 0.2437], ["Rh", "2b", 0.5, 0, 0], ["Au", "2c", 0.5, 0, 0.5], ["Au", "4i", 0, 0.1635, 0], ["Au", "4j", 0, 0.1715, 0.5]], "relaxed_in": "r²SCAN", "starting_structure": "a calculated one from the Alexandria database"}, "values": {"unscreened_plasma_energy_of_free_electrons_eV": 7.16, "least_unscreened_plasma_energy_over_polarisations_eV": 6.79, "polarisation_of_plasmon_and_onset": "none, as they are those of the mean ε", "lowest_plasmon_eV": null, "interband_onset_eV": null, "reflectance_percent": {"450 nm": 75, "550 nm": 76, "633 nm": 75, "650 nm": 76}, "permittivity_at_633_nm": {"ε1": -18, "ε2": 17}, "interband_ε2": {"0.5 eV": 74, "0.75 eV": 44, "1 eV": 30, "1.25 eV": 24, "1.5 eV": 19, "2 eV": 16, "3 eV": 5.9, "5 eV": 2.7}, "plasmonic_quality_−ε1/ε2_at_633_nm": 1.1, "colour_CIELAB": {"L*": 90, "a*": 0, "b*": 0, "C*": 0}, "sunlight_absorbed_by_an_opaque_piece_percent": 20, "daylight_through_a_10_nm_film_percent": 24, "width_of_hyperbolic_range_eV": 0.0, "absorption_of_a_small_sphere_in_water_um2_per_um3": {"400 to 700 nm": 14, "700 to 1350 nm": 2.8}, "mean_interband_ε2_from_800_to_2500_nm": 35}, "ground_state": {"method": "r²SCAN", "program": "dft", "energy_above_hull_meV_per_atom": 13, "magnetic_order": "none"}, "notes_on_the_results": {"notes": ["The free electrons' plasma energy is 7.16 eV (7.4 along a, 7.2 along b and 6.8 along c). The mean ε₁ first rises through zero at 7.69 eV, but with an ε₂ of 2.4 that is too damped to count as a plasmon. With such a loss a zero counts only if its width is under a fifth of its energy, and this one's width is more than that energy. The mean ε has no plasmon up to 22 eV.", "Up to 8 eV, the mean ε₂ of the transitions between bands has a local peak of 3.6 at 6.0 eV. It is already over 1 at 0.3 eV, the lowest energy that is looked at, so no onset is given.", "At 633 nm, depending on the polarisation, it reflects 78% along a, 78% along b and 70% along c, a contrast of 8 points.", "Between 0.5 and 5 eV, a small sphere of it in water absorbs with its most prominent peak at 4.21 eV, where its cross-section for each volume is 166 μm² per μm³ and ε is −3.0 + 2.6i for the polarisation that absorbs most. The sphere's plasmon needs ε₁ near −3.5 and a small ε₂.", "From 5.86 eV to 6.00 eV, ε₁ is negative for one polarisation and positive for another, and that is the widest of several such stretches. But to count as hyperbolic it has to be larger in size than ε₂ in both, and no such range is 0.05 eV wide. Within that stretch it comes nearest at 5.92 eV, where ε is −0.35 + 3.7i along a, −0.53 + 3.8i along b and 0.05 + 3.4i along c.", "The remaining notes are on the crystal's structure and ground state.", "The crystal's relaxation began in space group P2/m with 12 atoms in the primitive cell, and ended within 0.03 Å of the higher symmetry of space group Cmmm."]}, "run_times": {"this_property": ["r²SCAN single point with independent-particle optics (12 atoms, 320 k-points, 160-point k-mesh for the optics, 155 bands, k·p interpolation between the k-points): 54 s on 16 vCPUs (AMD EPYC)."]}}